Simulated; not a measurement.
{"step": "CH2CHCH* → CHCHCH* + H*", "face": "RhAl(110)", "about": "Part of a network of reactions for the thermal atomic layer deposition of RhAl on itself. The slab was cut from the crystal at rev-vdW-DF2's lattice (a = 2.990 Å), and is 6.4 Å thick, with its lowest 50% of atoms held and Al and Rh outermost. In rev-vdW-DF2 it had the lowest surface energy of 8 endings of 5 low-index faces that aren't polar, each in its smallest cell, at chemical potentials midway between those of the film's equilibria with its two neighbouring solids. In rev-vdW-DF2's tests of this slab with Cl, CO and an adatom, a finer k-mesh than the energies' moved an energy of adsorption by up to 0.04 eV (2.3%), a wider cell (where the site was the same) by 0.009 eV (0.5%), and more held layers by 0.06 eV (3.7%), where the percentages are of those energies' mean size.", "method": "Plane-wave PAW DFT in our DFT code. rev-vdW-DF2 made the structures and vibrations, from starts that learned potentials proposed, and r²SCAN+rVV10, optB88-vdW and RPBE are single points on those structures. optB88-vdW is close kin to rev-vdW-DF2, so their agreement shows little, and RPBE has no dispersion, so it binds large fragments too weakly. A star marks what is adsorbed. Each fragment is alone in its cell on a clean face, where a film that grows is crowded and rough. Energies are electronic, with no zero-point energy unless they say so. The slab is Al32Rh32, with its lowest 32 atoms held, in a cell of 1.01 nm² by 22.5 Å, with a dipole correction. Its k-mesh is 2×2 shifted for structures and 3×3 for energies, which are extrapolated from a Gaussian smearing of 0.2 eV. Each energy had a search for lower electronic states. rev-vdW-DF2's also tested for a magnet, and the other methods have spin only where it found one. Wavenumbers are with the slab held still, so by the reduced mass the stretch of a bond to one of its atoms is too low, by up to about half where that atom is much the lighter. Reactants and products are each at their lowest found, and apart, from runs that aren't among those timed here. Atoms count as bonded within 1.22 times the sum of their covalent radii plus 0.1 Å, and hollows of different stacking aren't told apart.", "search": "The learned potential PET-MAD began 18 scans and 40 guesses with the bonds half made, and refined the lowest, which it also tried at 24 other places. Another learned potential climbed from 32 copies of the lowest tops. DFT tried 4 of the lowest paths, and a lower one may exist. Moves between sites and conformers are taken to be faster than the step. One calculator jumped between all these structures, which is the likely cause of any warning on its trajectory's energy.", "known_errors": ["Against 15 barriers of small molecules on Ru, Rh, Ir and NiAl, derived from measurements (three are those of functionals that match molecular beams, one of them RPBE), the mean absolute error was 0.41 eV (46% of the mean size) in rev-vdW-DF2, 0.50 (55%) in r²SCAN+rVV10, 0.35 (39%) in optB88-vdW and 0.16 (18%) in RPBE. On average rev-vdW-DF2 put the 7 from the gas 0.56 eV (77%) too low, the 5 splittings on the surface 0.29 eV (31%) too low and the 3 recombinations 0.28 eV (22%) too high. In rev-vdW-DF2, 29 differences between them of over 0.2 eV (0.87 on average) were 58% off, and 86% had the right sign. So rev-vdW-DF2 missed our pass mark (0.2 eV and 25%, with differences under 50% off and 85% right in sign). RPBE met it. Trends between faces are barely tested. No measured case had a halogen, a precursor or a large ligand, or was on Mo or a silicide.", "A random 162 steps were searched again on PET-MAD alone, about three times as hard and from another seed. In rev-vdW-DF2 its top was over 0.1 eV lower (about 14% of a typical barrier) in 24, and that much higher in 11. Only 10 of the lower ones were converged saddles that lead to the products, and those were at most 0.5 eV lower.", "As a test of the program alone, VASP made r²SCAN+rVV10 single points on the same structures for 1099 steps of smaller fragments without spin. Its barriers differed from our DFT code's by a mean 0.004 eV (0.6% of their mean size), and by at most 0.03."], "outcome": "The top is a saddle that was converged on DFT's forces, with a negative curvature along its mode. DFT relaxations from its two sides gave the structures before and after it. Those could stop at 0.05 eV/Å, so either may be a shelf and no true minimum.", "top_above_the_reactants_eV": {"rev-vdW-DF2": 0.56, "r²SCAN+rVV10": 0.57, "optB88-vdW": 0.58, "RPBE": 0.65, "range": "0.09 eV, 15% of their mean size (0.02 eV without RPBE)"}, "reaction_energy_eV": {"rev-vdW-DF2": 0.03, "r²SCAN+rVV10": 0.0, "optB88-vdW": 0.09, "RPBE": 0.14, "range": "0.14 eV, of values near zero (0.09 eV without RPBE)", "signs": "too near zero to tell"}, "rates": {"about": "By transition-state theory, at kT/h over the highest in free energy of the top and the two sides, with no tunnelling, diffusion or count of equivalent paths. Where two fragments meet, a constant is per site, and is to be multiplied by both coverages. The adsorbate's atoms vibrate harmonically on a rigid slab, with imaginary modes and those under 50 cm⁻¹ raised to that, which understates the entropy of what is loosely bound.", "°C": [200, 300, 400], "forward": {"rev-vdW-DF2_zero_point_change_to_the_top_eV": -0.13, "rev-vdW-DF2_prefactor_over_the_top_at_300_°C_per_s": "6.2e+12", "log10_rate_constant_per_s": {"rev-vdW-DF2": [8.2, 9.1, 9.7], "r²SCAN+rVV10": [8.1, 9.0, 9.6], "optB88-vdW": [8.0, 8.8, 9.5], "RPBE": [7.2, 8.2, 9.0], "range": [1.0, 0.9, 0.7], "range_without_RPBE": [0.2, 0.3, 0.2]}}, "backward": {"rev-vdW-DF2_zero_point_change_to_the_top_eV": -0.01, "rev-vdW-DF2_prefactor_over_the_top_at_300_°C_per_s": "1.6e+13", "log10_rate_constant_per_s": {"rev-vdW-DF2": [7.6, 8.7, 9.4], "r²SCAN+rVV10": [7.2, 8.3, 9.1], "optB88-vdW": [8.0, 8.9, 9.6], "RPBE": [7.8, 8.8, 9.5], "range": [0.8, 0.6, 0.5], "range_without_RPBE": [0.8, 0.6, 0.5]}}}, "in_rev-vdW-DF2": {"apart": {"CH2CHCH*": "C to 1 Al and 1 Rh (×2); C to 1 Al", "CHCHCH*": "C to 1 Al and 1 Rh; C to 1 Rh; C to 1 Al and 2 Rh", "H*": "H to 1 Al and 2 Rh"}, "along_the_path": {"before": {"eV_against_the_top_on_the_structures_mesh": -0.52, "parting_C5–H7_Å": 1.13, "bonded": "C to 1 Al and 1 Rh (×2); C to 1 Al"}, "top": {"eV_against_the_top_on_the_structures_mesh": 0.0, "parting_C5–H7_Å": 1.7, "bonded": "C to 1 Al and 1 Rh (×2); C to 1 Al; H to 1 Rh"}, "after": {"eV_against_the_top_on_the_structures_mesh": -0.2, "parting_C5–H7_Å": 2.41, "bonded": "C to 1 Al and 1 Rh (×2); C to 1 Al; H to 1 Al and 1 Rh"}}, "at_the_top": {"bonds_to_the_slab_Å": {"C1–Al(s)": [2.02], "C1–Rh(s)": [2.23], "C3–Al(s)": [2.43], "C5–Rh(s)": [2.13], "C5–Al(s)": [2.16], "H7–Rh(s)": [1.62]}, "own_bonds_Å": {"C1–H2": 1.1, "C1–C3": 1.43, "C3–H4": 1.1, "C3–C5": 1.41, "C5–H6": 1.09}, "bader_charge_e": -1.3, "bader_charges_e": {"C1": -0.74, "H2": 0.03, "C3": -0.1, "H4": 0.04, "C5": -0.55, "H6": 0.04, "H7": -0.02}, "work_function_eV": {"clean": 5.05, "with_it": 4.57}, "d_band_centre_of_the_bonded_atoms_when_clean_eV": -1.61, "largest_move_of_a_slab_atom_Å": 0.15, "wavenumbers_cm-1": "766i 130 226 277 329 391 420 465 658 707 806 915 1018 1102 1187 1247 1356 1855 2974 3023 3039", "structure_Å": "C1 0.00 0.00 1.56; H2 0.85 -0.14 2.23; C3 -1.25 -0.33 2.15; H4 -1.25 -0.90 3.09; C5 -2.52 -0.01 1.61; H6 -3.38 -0.29 2.23; H7 -2.88 1.65 1.51; Al(s) -0.15 1.34 0.05; Rh(s) 0.76 -1.21 -0.15; Al(s) -1.84 -1.26 -0.02; Rh(s) -2.83 1.27 -0.06"}}, "run_times": ["a search for a fragment's poses with the learned potential PET-MAD (71 atoms): 294 s on 16 vCPUs (AMD EPYC).", "a search for a step's saddles with the learned potential PET-MAD (71 atoms): 771 s on 16 vCPUs (Intel Xeon).", "rev-vdW-DF2 search for a saddle and its ends in our DFT code, with the learned potential PET-MAD choosing the steps, 2 runs (71 atoms): 257 to 560 s each on 16 vCPUs (AMD EPYC).", "rev-vdW-DF2 relaxation of a slab in our DFT code (64 atoms): 21 s on 16 vCPUs (AMD EPYC).", "rev-vdW-DF2 single point on a slab in our DFT code, with a search for lower electronic states, 3 runs (64 to 71 atoms): 12 to 139 s each on 16 vCPUs (AMD EPYC).", "r²SCAN+rVV10 single point on a slab in our DFT code, with a search for lower electronic states, 2 runs (64 to 71 atoms): 55 to 89 s each on 16 vCPUs (AMD EPYC).", "optB88-vdW single point on a slab in our DFT code, with a search for lower electronic states, 2 runs (64 to 71 atoms): 19 to 104 s each on 16 vCPUs (AMD EPYC, Intel Xeon).", "RPBE single point on a slab in our DFT code, with a search for lower electronic states, 2 runs (64 to 71 atoms): 16 to 47 s each on 16 vCPUs (AMD EPYC).", "searches for saddles and their ends with a learned potential, and not DFT (71 atoms): 11 s on one shared H100.", "rev-vdW-DF2 force constants of an adsorbate by finite differences in our DFT code, 2 runs (71 atoms): 223 to 380 s each on 16 vCPUs (AMD EPYC, Intel Xeon)."]}